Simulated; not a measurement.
{"formula": "La2Fe2O3S2", "space_group": "I4/mmm", "property": "band gap and magnetic moments under pressure", "method": {"name": "r²SCAN, from cells of slightly less and more volume with the shape and atoms relaxed, at 0 K", "program": "dft", "known_error": "In our tests of r²SCAN on nine mostly stiff crystals without moments, the gap's dE/d ln V was on average 1.0 eV from the measured one and its dE/dP 7 meV per GPa, though a soft crystal's error per GPa can be many times that, and those tests say nothing of a magnet's slopes."}, "notes": ["The remaining notes are on the crystal's structure and ground state.", "r²SCAN can choose the wrong magnetic order, or give one to a crystal that really has none.", "r²SCAN puts the magnetic metals Cr, Fe and Co too low in energy beside many of their compounds, so this crystal's energy above the hull may be too high."], "caution": "Some of these results are doubtful; see the notes after them.", "structure": {"cell": {"a": 4.027, "c": 18.016}, "sites": [["La", "4e", 0, 0, 0.1809], ["Fe", "4c", 0, 0.5, 0], ["O", "2a", 0, 0, 0], ["O", "4d", 0, 0.5, 0.25], ["S", "4e", 0, 0, 0.408]], "relaxed_in": "r²SCAN", "starting_structure": "a calculated one from the Open Quantum Materials Database"}, "values": {"gap_slope_with_pressure_meV_per_GPa": -2.9, "gap_slope_with_log_volume_eV": 0.26, "least_direct_gap_slope_with_log_volume_eV": 0.24, "log_moment_slope_with_log_volume": 0.11, "hydrostatic_bulk_modulus_GPa": 88.7}, "ground_state": {"method": "r²SCAN", "program": "dft", "energy_above_hull_meV_per_atom": 30, "band_gap_eV": 0.64, "magnetic_order": "antiferromagnetic"}, "notes_on_the_results": {"notes": ["With 2% less and more volume (steps of 0.02 in ln V), and the shape and atoms relaxed, in the same magnetic order, the pressure changes by +1.85 and −1.70 GPa, which is a bulk modulus of 88.7 GPa. Each 1% of volume changes a by 0.19% and c by 0.62%.", "The r²SCAN gap changes by −5 meV when squeezed and by +5 meV when stretched, so dE/d ln V is 0.26 eV and dE/dP is −2.9 meV per GPa.", "The gap stays direct, so the least direct gap has nearly the same slope.", "The integral of the spin density's size, which is 0.83 μB per atom, changes by −0.23% when squeezed and by +0.22% when stretched, so d ln m/d ln V is 0.11.", "A slope of under 1 eV in the volume is within the method's error, so even its sign is unsure.", "The remaining notes are on the crystal's structure and ground state.", "Without a U, the gap in r²SCAN of a compound with moments on an open d shell can be several times too narrow."]}, "run_times": {"this_property": ["r²SCAN relaxation in a fixed cell, 7 runs (36 atoms, 75 k-points, spin-polarised): from 41 s (2 steps) to 75 s (4 steps) on 16 vCPUs (AMD EPYC), summing to 6.8 min.", "r²SCAN single point with band energies, 3 runs (36 atoms, 75 k-points, bands at 53 k-points, spin-polarised): 60 to 71 s each on 16 vCPUs (AMD EPYC), summing to 3.2 min.", "Together these used 2.7 vCPU-hours."]}}